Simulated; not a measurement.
{"formula": "Te", "space_group": "P3_121", "property": "a dopant's or impurity's charge states, levels and formation energy", "of": {"defect": "interstitial W"}, "series": ["Guests between the atoms in Te (P3_121)", "W between the atoms in different crystals"], "results": {"r²SCAN+rVV10": {"method": {"name": "r²SCAN+rVV10 supercell at one k-point, searched from several starting structures in PBEsol, corrected for its size, and set against HSE06's band edges, with the energies of the states that are stable or nearly so from a larger supercell of 117 atoms at four k-points", "program": "VASP 6.6.1 for the supercells and the alignment of the band edges, and our DFT code for the host's permittivities, gap in HSE06 and competing phases, with our own scripts for the search, the relaxations and the size correction", "known_error": "As it's run here, against 10 measured levels of interstitials (all in Si or Ge), this method was 0.08 eV off on average, or 7% of the gap (18% at worst), where guessing mid-gap is 27% off. Any that it didn't find in the gap (2) count as at its edge. That passed our mark. As it's run here, against 33 measured levels of 4d and 5d metals on a site (21 in Si or Ge), this method was 0.18 eV off on average, or 14% of the gap (35% at worst), and mostly too high, where guessing mid-gap is 26% off. Any that it didn't find in the gap (5) count as at its edge. That passed our mark. For impurities of all sorts it missed our pass mark in Ge, since it lacked over a fifth of the levels and it often mistook the change from one guest to another: 29 levels were 24% of the gap off on average, and mostly too high. The tests of the method as it's run here weren't blind: the calculation, and our rules for which values count, were refined after results on those cases had been seen, though nothing was fitted to them. Formation energies were checked only for 8 interstitial 3d metals in Si, and were 0.43 eV (16%) from measured ones on average, and mostly too low.", "formation_energies": "They are VASP's, all raised by 0.01 eV, which is our DFT code's difference from it on single points at a charge of +1, each with its own elements. That is because VASP's PAW files here are lighter."}, "values": {"host_band_gap_in_HSE06_eV": 0.61, "stable_charges": [3, 2, 1, 0, -1], "transition_levels": [{"charges": "+3/+2", "above_valence_band_eV": 0.14, "below_conduction_band_eV": 0.47}, {"charges": "+2/+1", "above_valence_band_eV": 0.27, "below_conduction_band_eV": 0.35}, {"charges": "+1/0", "above_valence_band_eV": 0.36, "below_conduction_band_eV": 0.26}, {"charges": "0/-1", "above_valence_band_eV": 0.6, "below_conduction_band_eV": 0.01}], "formation_energy_with_fermi_level_at_valence_band_top_eV": {"+3": 2.44, "+2": 2.58, "+1": 2.84, "0": 3.2, "-1": 3.8, "-2": 4.42}, "formation_energy_with_fermi_level_in_mid_gap_eV": 3.15, "growth_for_these_energies": {"favours_the_defect": "most", "chemical_potentials_from_elements_at_0_K_eV": {"W": -0.34}, "in_equilibrium_with": ["solid WTe₂ from the Materials Project"]}, "unpaired_electrons": {"+3": 1, "+2": null, "+1": 1, "0": null, "-1": 1}}, "bader_charges": {"method": "Bader's partition of r²SCAN+rVV10's density in our DFT code, on VASP's structures and spins, in units of e. They are usually much smaller than formal charges.", "by_the_cell's_charge": {"+3": {"guest": 0.82, "nearest_neighbours": [{"element": "Te", "count": 6, "mean_charge": -0.04, "in_the_perfect_crystal": 0.0}]}, "+2": {"guest": 0.77, "nearest_neighbours": [{"element": "Te", "count": 6, "mean_charge": -0.04, "in_the_perfect_crystal": 0.0}]}, "+1": {"guest": 0.74, "nearest_neighbours": [{"element": "Te", "count": 7, "mean_charge": -0.07, "in_the_perfect_crystal": 0.0}]}, "0": {"guest": 0.69, "nearest_neighbours": [{"element": "Te", "count": 7, "mean_charge": -0.09, "in_the_perfect_crystal": 0.0}]}, "−1": {"guest": 0.72, "nearest_neighbours": [{"element": "Te", "count": 7, "mean_charge": -0.12, "in_the_perfect_crystal": 0.0}]}}}, "second_code": {"method": "Our DFT code repeated the stable states in r²SCAN+rVV10 as single points on VASP's structures and spins, with its own PAW files and its own energies of the elements. It then searched each for a lower electronic state, with the spin free and the atoms held. The structures, the band edges, any change in a larger supercell and any hydrogen-like estimate are taken from the first calculation, so those aren't checked.", "levels_above_valence_band": {"(+3/+2)": {"VASP_eV": 0.14, "dft_eV": 0.16, "difference_as_percent_of_the_gap": 3.8}, "(+2/+1)": {"VASP_eV": 0.27, "dft_eV": 0.27, "difference_as_percent_of_the_gap": 0.0}, "(+1/0)": {"VASP_eV": 0.36, "dft_eV": 0.38, "difference_as_percent_of_the_gap": 4.1}, "(0/−1)": {"VASP_eV": 0.6, "dft_eV": 0.64, "difference_as_percent_of_the_gap": 6.0}}, "formation_energy_from_the_elements_in_mid_gap": {"VASP_eV": 2.8, "dft_eV": 2.81, "difference_as_percent": 0.5}, "search_by_charge": {"+3": "It found no state more than 0.05 eV lower.", "+2": "It found no state more than 0.05 eV lower.", "+1": "It found no state more than 0.05 eV lower.", "0": "It found no state more than 0.05 eV lower.", "−1": "It found no state more than 0.05 eV lower."}}}, "HSE06": {"method": {"name": "HSE06 supercell at one k-point, with the atoms relaxed from where r²SCAN+rVV10 left them after a search in PBEsol, and corrected for its size, with r²SCAN+rVV10's changes of energy in a larger supercell of 117 atoms at four k-points", "program": "Our DFT code, after the semilocal runs in VASP 6.6.1, with our own scripts for the search, the relaxations and the size correction", "known_error": "As it's run here, against 9 measured levels of interstitials (all in Si or Ge), this method was 0.13 eV off on average, or 12% of the gap (28% at worst), where guessing mid-gap is 26% off. Any that it didn't find in the gap (2) count as at its edge. That missed our pass mark, since it lacked over a fifth of the levels. It gave no value for 1 more. As it's run here, against 33 measured levels of 4d and 5d metals on a site (21 in Si or Ge), this method was 0.12 eV off on average, or 10% of the gap (32% at worst), and mostly too high, where guessing mid-gap is 26% off. Any that it didn't find in the gap (6) count as at its edge. That passed our mark. For impurities of all sorts it missed our pass mark in Ge, since it lacked over a fifth of the levels and it often mistook the change from one guest to another: 30 levels were 24% of the gap off on average, and mostly too high. The tests of the method as it's run here weren't blind: the calculation, and our rules for which values count, were refined after results on those cases had been seen, though nothing was fitted to them."}, "values": {"host_band_gap_eV": 0.61, "stable_charges": [3, 1, 0], "further_charges_may_be_stable": true, "transition_levels": [{"charges": "+3/+1", "above_valence_band_eV": 0.15, "below_conduction_band_eV": 0.47}, {"charges": "+1/0", "above_valence_band_eV": 0.36, "below_conduction_band_eV": 0.25}], "capture_of_a_carrier": {"check_of_the_relaxation_energy": {"method": "r²SCAN+rVV10 in VASP, on its own structures, corrected for each cell's size", "in_the_first_supercell_at_one_k_point_eV": 0.1, "in_117_atoms_with_four_k_points_eV": 0.13}, "charge_before": 0, "captures": "hole", "zero_phonon_line_eV": 0.36, "relaxation_energy_eV": 0.11, "mean_phonon_energy_meV": 13, "huang_rhys_factor": 8.5, "classical_barrier_to_nonradiative_capture_eV": 0.14, "emission_peak_if_radiative_eV": 0.25, "emission_width_at_300_K_eV": 0.18}}}, "DD-RSH-CAM": {"method": {"name": "DD-RSH-CAM supercell at one k-point, with the atoms relaxed from where r²SCAN+rVV10 left them after a search in PBEsol, and corrected for its size, with r²SCAN+rVV10's changes of energy in a larger supercell of 117 atoms at four k-points", "program": "Our DFT code, after the semilocal runs in VASP 6.6.1, with our own scripts for the search, the relaxations and the size correction", "known_error": "As it's run here, against 9 measured levels of interstitials (all in Si or Ge), this method was 0.23 eV off on average, or 20% of the gap (54% at worst), and mostly too high, where guessing mid-gap is 26% off. Any that it didn't find in the gap (2) count as at its edge. That missed our pass mark, since it lacked over a fifth of the levels. It gave no value for 1 more. As it's run here, against 31 measured levels of 4d and 5d metals on a site (21 in Si or Ge), this method was 0.17 eV off on average, or 13% of the gap (32% at worst), and mostly too high, where guessing mid-gap is 25% off. Any that it didn't find in the gap (6) count as at its edge. That passed our mark. It gave no value for 2 more. For impurities of all sorts it missed our pass mark in Ge, since it lacked over a fifth of the levels and it often mistook the change from one guest to another: 30 levels were 23% of the gap off on average, and mostly too high. The tests of the method as it's run here weren't blind: the calculation, and our rules for which values count, were refined after results on those cases had been seen, though nothing was fitted to them."}, "values": {"host_band_gap_eV": 0.41, "stable_charges": [3, 1, 0], "further_charges_may_be_stable": true, "transition_levels": [{"charges": "+3/+1", "above_valence_band_eV": 0.04, "below_conduction_band_eV": 0.38}, {"charges": "+1/0", "above_valence_band_eV": 0.24, "below_conduction_band_eV": 0.17}]}}}, "formation_energy_from_the_elements_in_mid_gap": {"about": "The guest comes from its element at 0 K, and any atom that it replaces returns to its own, so no compound limits their chemical potentials. The Fermi level is in the middle of HSE06's gap, and each method has its own lowest charge there. The elements have r²SCAN's structures and magnetic orders in each method, but for weak moments and moves worth under 0.05 eV, and any change that r²SCAN found in a larger supercell is added in each. Unless it's noted otherwise, the r²SCAN and rev-vdW-DF2 values are VASP's, shifted by our DFT code's difference from it on single points in r²SCAN. The HSE06 value comes from the same code and supercells as its levels, with no dispersion forces. The rev-vdW-DF2 value comes from single points in VASP on r²SCAN's structures and spins, at each charge within 0.5 eV of the lowest in r²SCAN. HSE06's and rev-vdW-DF2's formation energies haven't been checked against measurements. The charge in mid-gap is +1 in r²SCAN+rVV10, +1 in HSE06, 0 in rev-vdW-DF2. HSE06's value rests on elemental W, and a hybrid is poorly suited to a metal with partly filled d bands.", "r²SCAN+rVV10": {"program": "VASP, shifted towards our DFT code", "charge": 1, "energy_eV": 2.81}, "HSE06": {"program": "our DFT code", "charge": 1, "energy_eV": 2.95, "by_charge_with_fermi_level_at_valence_band_top_eV": {"+3": 2.35, "+1": 2.65, "0": 3.0}}, "rev-vdW-DF2": {"program": "VASP, shifted towards our DFT code", "charge": 0, "energy_eV": 2.55}, "agreement": {"on_the_sign": "they agree", "spread_eV": 0.4, "spread_as_percent_of_the_mean_size": 14}}, "explaining_quantities": {"about": "These are for the first supercell, and the charges that came out stable, except those whose energy is only an estimate. Each functional relaxes from the last one's structure, and stops once it's predicted to gain under 8 meV more (16 in r²SCAN, after its first step), so distances may be a few hundredths of an Å off its own minimum, or still the last one's. One k-point can split bonds that should be equal, by as much as 6% for a soft centre in a narrow gap, and so a splitting of that size doesn't show a real distortion. A guest's move off its site may be false too. Orbitals are Kohn–Sham ones at the supercell's one k-point, which misses the band edges, and count from that functional's own valence-band top with no correction for the cell's charge, so they aren't transition levels. The nearest atoms needn't all be bonded.", "host_band_edges_on_r²SCAN+rVV10's_structure_with_the_mean_potentials_aligned": {"r²SCAN+rVV10": {"valence_band_top_eV": 0.0, "conduction_band_bottom_eV": 0.29}, "HSE06": {"valence_band_top_eV": -0.22, "conduction_band_bottom_eV": 0.39}}, "host_static_permittivity_in_r²SCAN_principal_values": [36.9, 36.9, 52.2], "r²SCAN+rVV10": {"moments_and_shares": "within VASP's atomic spheres", "by_charge": {"+3": {"nearest_atoms_Å": {"Te": [2.59, 2.7, 2.72, 2.73, 2.88, 2.9]}, "largest_move_of_a_host_atom_Å": 0.51, "the_cell's_moment_μB": 1, "moment_on_the_guest_μB": 0.62, "highest_filled_orbital": {"eV": -0.21, "percent_on_the_guest": 21}, "lowest_empty_orbital": {"eV": 0.1, "percent_on_the_guest": 32}}, "+2": {"is_settled": false, "nearest_atoms_Å": {"Te": [2.53, 2.67, 2.7, 2.7, 2.88, 2.88]}, "largest_move_of_a_host_atom_Å": 0.5, "the_cell's_moment_μB": 0, "highest_filled_orbital": {"eV": -0.22, "percent_on_the_guest": 23}, "lowest_empty_orbital": {"eV": 0.24, "percent_on_the_guest": 30}}, "+1": {"nearest_atoms_Å": {"Te": [2.62, 2.73, 2.75, 2.81, 2.82, 3.04]}, "largest_move_of_a_host_atom_Å": 0.4, "the_cell's_moment_μB": 1, "moment_on_the_guest_μB": 0.63, "highest_filled_orbital": {"eV": -0.06, "percent_on_the_guest": 29}, "lowest_empty_orbital": {"eV": 0.28, "percent_on_the_guest": 26}}, "0": {"is_settled": false, "nearest_atoms_Å": {"Te": [2.63, 2.68, 2.72, 2.75, 2.78, 2.81, 3.0]}, "largest_move_of_a_host_atom_Å": 0.45, "the_cell's_moment_μB": 0, "highest_filled_orbital": {"eV": 0.01, "percent_on_the_guest": 34}, "lowest_empty_orbital": {"eV": 0.43, "percent_on_the_guest": 15}}, "-1": {"nearest_atoms_Å": {"Te": [2.56, 2.62, 2.86, 2.86, 2.88, 2.89]}, "largest_move_of_a_host_atom_Å": 0.5, "the_cell's_moment_μB": 1, "moment_on_the_guest_μB": 0.23, "highest_filled_orbital": {"eV": 0.12, "percent_on_the_guest": 16}, "lowest_empty_orbital": {"eV": 0.26, "percent_on_the_guest": 15}}}}, "HSE06": {"moments_and_shares": "Hirshfeld's and Voronoi's, in our DFT code", "by_charge": {"+3": {"nearest_atoms_Å": {"Te": [2.6, 2.68, 2.72, 2.73, 2.87, 2.88]}, "largest_move_of_a_host_atom_Å": 0.54, "the_cell's_moment_μB": 1, "moment_on_the_guest_μB": 0.8, "highest_filled_orbital": {"eV": -0.28, "percent_on_the_guest": 9}, "lowest_empty_orbital": {"eV": 0.45, "percent_on_the_guest": 27}}, "+1": {"nearest_atoms_Å": {"Te": [2.64, 2.72, 2.73, 2.79, 2.81, 3.03]}, "largest_move_of_a_host_atom_Å": 0.4, "the_cell's_moment_μB": 1, "moment_on_the_guest_μB": 0.74, "highest_filled_orbital": {"eV": 0.01, "percent_on_the_guest": 23}, "lowest_empty_orbital": {"eV": 0.73, "percent_on_the_guest": 16}}, "0": {"nearest_atoms_Å": {"Te": [2.64, 2.65, 2.71, 2.73, 2.76, 2.79, 3.01]}, "largest_move_of_a_host_atom_Å": 0.46, "the_cell's_moment_μB": 0, "highest_filled_orbital": {"eV": 0.05, "percent_on_the_guest": 24}, "lowest_empty_orbital": {"eV": 0.9, "percent_on_the_guest": 10}}}}, "DD-RSH-CAM": {"moments_and_shares": "Hirshfeld's and Voronoi's, in our DFT code", "by_charge": {"+3": {"nearest_atoms_Å": {"Te": [2.6, 2.69, 2.73, 2.73, 2.88, 2.88]}, "largest_move_of_a_host_atom_Å": 0.51, "the_cell's_moment_μB": 1, "moment_on_the_guest_μB": 0.81, "highest_filled_orbital": {"eV": -0.27, "percent_on_the_guest": 8}, "lowest_empty_orbital": {"eV": 0.27, "percent_on_the_guest": 25}}, "+1": {"nearest_atoms_Å": {"Te": [2.65, 2.72, 2.73, 2.75, 2.79, 2.81, 3.04]}, "largest_move_of_a_host_atom_Å": 0.38, "the_cell's_moment_μB": 1, "moment_on_the_guest_μB": 0.82, "highest_filled_orbital": {"eV": -0.04, "percent_on_the_guest": 20}, "lowest_empty_orbital": {"eV": 0.51, "percent_on_the_guest": 15}}, "0": {"nearest_atoms_Å": {"Te": [2.64, 2.66, 2.71, 2.75, 2.8, 3.0]}, "largest_move_of_a_host_atom_Å": 0.45, "the_cell's_moment_μB": 0, "highest_filled_orbital": {"eV": -0.02, "percent_on_the_guest": 23}, "lowest_empty_orbital": {"eV": 0.64, "percent_on_the_guest": 9}}}}}, "structure": {"host": {"relaxed_in": "r²SCAN+rVV10", "relaxed_by": "our DFT code", "cell": {"a": 4.472, "c": 5.946}, "sites": [["Te", "3a", 0.2642, 0, "1/3"]], "starting_structure": "a measured one from the Crystallography Open Database"}, "defect_in_r²SCAN+rVV10": {"supercell_vectors_Å": [[-13.417, 0.0, 0.0], [-6.708, -11.619, 0.0], [-6.708, 3.873, 11.891]], "the_16_nearest_atoms_from_the_guest_by_charge_Å": {"+3": [["Te", -0.2, -0.23, -2.57], ["Te", 0.08, -2.7, -0.01], ["Te", 2.38, 1.25, -0.43], ["Te", -2.27, 1.48, -0.31], ["Te", -0.41, 2.26, 1.74], ["Te", 1.73, -1.34, 1.9], ["Te", -2.43, -1.45, 1.72], ["Te", -0.11, -0.38, 3.88], ["Te", -2.12, 3.65, -2.32], ["Te", 2.3, 3.53, -2.36], ["Te", 1.95, -1.54, -4.24], ["Te", -4.35, -0.42, -2.26], ["Te", -0.37, 2.52, -4.26], ["Te", -4.29, -2.51, -0.26], ["Te", 4.03, 2.33, 1.79], ["Te", 4.62, -0.52, -2.24]], "+2, not settled": [["Te", -0.23, 0.22, 2.51], ["Te", -0.06, 2.66, -0.1], ["Te", -2.31, -1.39, 0.13], ["Te", 2.34, -1.31, 0.34], ["Te", -0.34, -2.22, -1.8], ["Te", 1.62, 1.35, -1.96], ["Te", -2.81, 1.46, -1.97], ["Te", -0.22, 0.27, -3.97], ["Te", 2.12, -3.61, 2.21], ["Te", -2.31, -3.59, 2.15], ["Te", 1.9, 1.57, 4.22], ["Te", -0.52, -2.55, 4.16], ["Te", 3.91, -2.36, -1.91], ["Te", 4.47, 0.48, 2.15], ["Te", -4.55, 0.4, 2.05], ["Te", 4.43, 2.52, 0.06]], "+1": [["Te", 0.36, -0.07, 2.59], ["Te", -0.21, 2.68, 0.46], ["Te", 2.25, -1.54, 0.31], ["Te", -2.23, -1.49, 0.61], ["Te", 0.33, -2.19, -1.72], ["Te", -1.95, 1.39, -1.5], ["Te", 2.36, 1.13, -1.55], ["Te", 0.44, -0.23, -3.88], ["Te", 4.18, 2.37, 0.39], ["Te", -4.16, -0.23, 2.44], ["Te", -2.08, 3.65, 2.5], ["Te", 2.54, 3.49, 2.35], ["Te", -4.02, -2.44, -1.57], ["Te", -2.0, 1.48, 4.4], ["Te", 0.34, -2.55, 4.41], ["Te", -1.84, -4.31, 2.36]], "0, not settled": [["Te", 0.49, -0.06, 2.58], ["Te", -2.16, -1.44, 0.62], ["Te", -0.2, 2.67, 0.46], ["Te", 0.41, -2.11, -1.71], ["Te", 2.3, -1.47, 0.52], ["Te", -1.89, 1.39, -1.56], ["Te", 2.37, 1.06, -1.49], ["Te", 0.48, -0.23, -3.9], ["Te", -4.15, -0.2, 2.4], ["Te", 4.22, 2.38, 0.38], ["Te", -2.03, 3.66, 2.49], ["Te", -3.96, -2.41, -1.54], ["Te", 2.59, 3.5, 2.36], ["Te", -1.95, 1.47, 4.36], ["Te", 0.36, -2.53, 4.43], ["Te", -1.8, -4.28, 2.37]], "-1": [["Te", -0.02, -0.28, 2.55], ["Te", -0.28, 2.57, 0.45], ["Te", 2.16, -1.66, 0.26], ["Te", 2.15, 0.96, -1.63], ["Te", 0.05, -2.31, -1.7], ["Te", -2.23, 0.79, -1.64], ["Te", -2.39, -1.58, 0.36], ["Te", 0.15, -0.46, -3.95], ["Te", 2.4, 3.32, 2.24], ["Te", 4.09, 2.24, 0.32], ["Te", -2.33, 3.44, 2.35], ["Te", -4.35, -0.55, 2.21], ["Te", 2.31, 1.07, 4.25], ["Te", -2.31, 1.32, 4.27], ["Te", 4.65, -0.65, 2.13], ["Te", -0.03, -2.91, 4.28]]}}}, "notes": {"on all the methods": ["Charges from +4 to −2 were calculated, in a supercell of 54 atoms whose images lie 13.4 Å apart. There, at one mean-value k-point, away from Γ, VASP relaxed 113 defect structures with PBEsol, and then, with r²SCAN+rVV10, the best at each charge that the defect held. A relaxation stops, often at its first step in the second functional, once it is predicted to gain under 4 meV more in the first or 8 meV in the second (16 after its first step), and that gain is counted. One that runs out of steps may have up to 50 meV left. The size correction (after Kumagai and Oba) uses a static permittivity of 37 to 52 by axis. Across a direct gap of only 0.37 eV that permittivity may be too large, and so the correction too small. It may also be unconverged. Of the structures in PBEsol, 72 began from random places, at charges of +3, +2, +1, 0, −1 and −2, and one of these came to no usable end. Where PBEsol left other forms near the best there, the lowest few were relaxed in r²SCAN+rVV10 too. Last, three in PBEsol began from the best structure of a nearby charge. That stage, with its finds carried to nearby charges, lowered the first supercell's own state by 0.19 eV at +2, 0.40 eV at +1, 0.26 eV at 0, 0.31 eV at −1 and 0.31 eV at −2. Since the first supercell's size can decide between close structures, six more of them, at charges of +2, 0 and −2, were relaxed in r²SCAN+rVV10 in a larger one too. No clearly lower state came of that.", "Only its likeliest places and some random ones were calculated, so a lower one may have been missed.", "A guest that takes a host atom's site, and leaves that atom between the others, can count as this defect too, but the search often misses such forms. The values aren't compared with those of the two as separate defects, which may cost less.", "Only the nearest neighbours are listed, so longer bonds may be left out.", "Every value leaves out spin–orbit coupling, which in r²SCAN+rVV10 narrows the host's gap by 0.18 eV (56%). It is strong in the 5d shell of W, so any level or spin that involves that shell is less sure.", "The host was relaxed with its symmetry kept. On a coarser k-mesh that both codes took, VASP's gap with the supercell's PAW files differs from our DFT code's in HSE06 by −0.056 eV (−9.1%), and in DD-RSH-CAM by −0.037 eV (−9.0%). The conduction-band bottom is set by our DFT code's gap, so depths below it from VASP's cells would change by as much against VASP's own.", "DD-RSH-CAM's share of exact exchange comes from the electronic permittivity in r²SCAN, and wasn't made self-consistent. Fitted to the screening in the random-phase approximation on r²SCAN's bands, its inverse range is 1.17 Å⁻¹.", "Spin–orbit coupling closes the host's gap in r²SCAN, or nearly does, and may invert its bands, so that gap's change may understate how far the edges move.", "The search can still miss a lower structure. In 91 settled defects of a random sample, twelve further random starting structures at each charge that they held lowered the least energy at some Fermi level by over 0.1 eV in 11, in r²SCAN's first supercell. The median of those falls was 0.4 eV (17% of the gap), and the largest 1.9 eV. Counting unstable charges too, 27 of 424 states fell by over 0.1 eV. This record's values include no such further random structures.", "At a charge of +2, +1, 0, −1 and −2, the stage with random starts replaced the search's earlier state, for a gain of under 0.5 eV. That earlier state may not have gone on to any larger supercell or hybrid, where it could be the lower. ", "To scale any error here, 0.1 eV is 16% of this crystal's gap in HSE06. The tests and other runs of ours that the methods' notes cite mostly used earlier builds of the programs."], "on r²SCAN+rVV10": ["Aligned by the mean electrostatic potential, HSE06's valence-band top lies 0.22 eV below r²SCAN+rVV10's, and its conduction-band bottom 0.10 eV above r²SCAN+rVV10's, whose gap is 0.29 eV with the supercell's settings. Unless it is said below, a deep level stays put while those edges move, so its depth changes by that edge's shift.", "With r²SCAN+rVV10, VASP also relaxed the states that are stable or nearly so in a larger supercell, of 117 atoms whose images lie 17.2 Å apart, and corrected them likewise. That changed their energies by −0.31 eV at +3, −0.09 eV at +2, −0.03 eV at +1, −0.01 eV at 0, +0.10 eV at −1 and +0.22 eV at −2. In that cell they and the perfect crystal were last relaxed with four k-points in place of one, which by itself changed their energies by up to 0.04 eV. The results include those changes, while the structures and the relaxation that follows a capture are the first cell's. Any other charge takes the change of the nearest one that was repeated. Counting from the valence-band top, the first cell alone gave (+2/+1) at 0.20 eV; (+1/0) at 0.34 eV; (0/−1) at 0.49 eV; (−1/−2) at 0.51 eV. A still larger cell might move (+3/+2) and (0/−1) by up to as much again, either way.", "Where one more hole or electron leaves the structure and the other spins much as they were, the number of such carriers that are taken to move with their band edge grows by at most one, and beyond the stable charges it doesn't fall. ", "At a charge of +3, with one unpaired electron and 61% of the atoms' spin on one W, it has 6 Te at 2.59 to 2.90 Å. At a charge of +2, it has 6 Te at 2.53 to 2.88 Å. At a charge of +1, with one unpaired electron and 66% of the atoms' spin on one W, it has 7 Te at 2.62 to 3.04 Å. At a charge of 0, it has 7 Te at 2.63 to 3.00 Å. At a charge of −1, with one unpaired electron and 31% of the atoms' spin on one W, it has 7 Te at 2.56 to 2.89 Å.", "From its element at 0 K, whatever else that would form, it costs 0.34 eV less.", "At a charge of +2 the defect can capture an electron from the conduction-band bottom, which frees 0.35 eV. The atoms then move, by 11.5 amu^½ Å in mass-weighted distance, and give 0.06 eV to phonons, so the emission peaks at 0.29 eV. They relax too little within the cell for the phonons' energy to be told from noise, but by a classical estimate the band is 0.13 eV wide at half its height at 300 K. As it came, that energy is 15 meV, for a Huang–Rhys factor of 3.9, which is only for information. The two states' parabolas cross 0.35 eV up, which is the classical barrier to capture without light. Any error in HSE06's gap passes into these energies. The two charges' structures weren't found in matching places and orientations, and copies that are alike in the crystal can differ in energy in this supercell at its one k-point. So the final state was relaxed again from its copy nearest the initial structure, and ended 0.10 eV higher. The forces lead towards that copy, so the relaxation and distance above are to it. This isn't the light of a transition within W's own d or f shells, which wasn't calculated. With so little relaxation the barrier can't be told from noise either. In our tests of an earlier version of this method in GaN, emission peaks were 0.15 to 0.9 eV too low, or 4 to 26% of its gap.", "Where W has a partly filled d or f shell, its levels are less sure, since r²SCAN misplaces such a shell. The spin isn't settled, since in the first supercell, with two unpaired electrons the charge of +2 lies only about 0.14 eV higher than with none; and with two unpaired electrons the charge of 0 lies only about 0.13 eV higher than with none. That near the valence-band top, and at so high a charge, (+3/+2) and (+2/+1) may not lie in the gap at all, given the error of the correction for the cell's size.", "At a charge of +4 and −2, where it isn't stable, the last carriers may be the band's own, which only so small a cell holds near the defect. The level (+3/+2) lies inside r²SCAN's own valence band, and would leave the gap if it moved with that edge to HSE06's. The level (0/−1) lies inside r²SCAN's own conduction band, and would leave the gap if it moved with that edge to HSE06's. The level (0/−1) lies so near the conduction-band bottom that the charge −1 may not be stable. The charges +2 and +1 are stable by 0.06 eV at most, which is within this method's error, so they may not all be stable.", "The chemical potentials rest on energies at 0 K in r²SCAN+rVV10, by our DFT code, of the elements, the host and any competing phases, each relaxed within its symmetry and searched for lower magnetic states in small cells. Those phases were picked from lists of known and predicted crystals by earlier calculations and learned potentials' estimates, so one may have been missed. Unmeasured cells that seem to be only the host with a little of the guest weren't counted."], "on HSE06": ["Our DFT code then relaxed the perfect cell and twelve of the defect's structures in HSE06, on the same lattice but without dispersion forces. The perfect cell's atoms moved by up to 0.03 Å, which gained 0.23 eV, and the defect's structures were given the same moves beforehand. The valence-band top and the gap of 0.61 eV are HSE06's by our DFT code for the crystal's own cell, whose atoms were relaxed likewise, but on a k-mesh and with its symmetry kept. That hardly changed the gap.", "At each structure's end our DFT code searched for a lower electronic state, with the net spin free. The atoms were held in that search, so it can miss a state that is lower only once they have moved. For the states that count it found none more than 0.03 eV lower.", "With r²SCAN+rVV10, VASP also relaxed the states that are stable or nearly so in a larger supercell, of 117 atoms whose images lie 17.2 Å apart, and corrected them likewise. That changed their energies by −0.31 eV at +3, −0.09 eV at +2, −0.03 eV at +1, −0.01 eV at 0, +0.10 eV at −1 and +0.22 eV at −2. In that cell they and the perfect crystal were last relaxed with four k-points in place of one, which by itself changed their energies by up to 0.04 eV. HSE06 wasn't run in that cell, and its energies at those charges are given the same changes. A still larger cell might move a level by up to as much again, either way. Any other charge takes the change of the nearest one that was repeated.", "As the Fermi level rises through the gap, the defect's charge goes from +3 to +1, then 0. (+3/+1) lies 0.15 eV above the valence-band top and 0.47 eV below the conduction-band bottom. It takes more than one electron at once, but there the charge +2 lies 0.00 eV higher, so near that a negative U isn't shown. (+1/0) lies 0.36 eV above the valence-band top and 0.25 eV below the conduction-band bottom. No negative state was found to be stable in the gap (though the crossing (0/−1) lies only 0.16 eV inside the conduction band).", "Counting from the valence-band top, the study from r²SCAN+rVV10's energies, in the same gap, has (+3/+2) at 0.14 eV; (+2/+1) at 0.27 eV; (+1/0) at 0.36 eV; (0/−1) at 0.60 eV.", "At a charge of +3, with one unpaired electron and 61% of the atoms' spin on one W, it has 6 Te at 2.60 to 2.88 Å. At a charge of +1, with one unpaired electron and 66% of the atoms' spin on one W, it has 7 Te at 2.64 to 3.03 Å. At a charge of 0, it has 7 Te at 2.64 to 3.01 Å.", "At a charge of −2 it can rearrange, but the best such structure that was found misses being stable by 0.24 eV where it comes nearest: it has 7 Te at 2.59 to 2.90 Å, and one Te atom has moved 0.7 Å off its site.", "The defect's own relaxation in HSE06 gained 0.10 eV at +4, 0.07 eV at +3, 0.07 eV at +2, 0.08 eV at +1, 0.12 eV at 0, 0.14 eV at −1 and 0.14 eV at −2.", "At a charge of 0 the defect can capture a hole from the valence-band top, which frees 0.36 eV. The atoms then move, by 6.0 amu^½ Å in mass-weighted distance, and give 0.11 eV to phonons, so the emission peaks at 0.25 eV. By the forces that set off that motion, the phonons' mean energy is 13 meV, and so the Huang–Rhys factor is 8.5. That makes the band 0.09 eV wide at half its height in the cold, and 0.18 eV at 300 K. The two states' parabolas cross 0.14 eV up, which is the classical barrier to capture without light. Any error in HSE06's gap passes into these energies. Stiff modes rule the phonons' mean energy, so the Huang–Rhys factor is a lower bound. This isn't the light of a transition within W's own d or f shells, which wasn't calculated. This hybrid's light, as it's calculated here, wasn't checked against measurement.", "Where W has a partly filled d or f shell, its levels are less sure, since its starting structures and spins come from semilocal functionals, and a hybrid too can misplace such a shell. That near the valence-band top, and at so high a charge, (+3/+1) may not lie in the gap at all, given the error of the correction for the cell's size."], "on DD-RSH-CAM": ["Our DFT code then relaxed the perfect cell and twelve of the defect's structures in DD-RSH-CAM, on the same lattice but without dispersion forces. The perfect cell's atoms moved by up to 0.01 Å, which gained 0.02 eV, and the defect's structures were given the same moves beforehand. The valence-band top and the gap of 0.41 eV are DD-RSH-CAM's by our DFT code for the crystal's own cell, whose atoms were relaxed likewise, but on a k-mesh and with its symmetry kept. That hardly changed the gap. DD-RSH-CAM's share of exact exchange falls from 100% at short range to 3% at long range, which is the inverse of the crystal's electronic permittivity, and is half way between at 0.4 Å.", "At each structure's end our DFT code searched for a lower electronic state, with the net spin free. The atoms were held in that search, so it can miss a state that is lower only once they have moved. For the states that count it found none more than 0.03 eV lower.", "With r²SCAN+rVV10, VASP also relaxed the states that are stable or nearly so in a larger supercell, of 117 atoms whose images lie 17.2 Å apart, and corrected them likewise. That changed their energies by −0.31 eV at +3, −0.09 eV at +2, −0.03 eV at +1, −0.01 eV at 0, +0.10 eV at −1 and +0.22 eV at −2. In that cell they and the perfect crystal were last relaxed with four k-points in place of one, which by itself changed their energies by up to 0.04 eV. DD-RSH-CAM wasn't run in that cell, and its energies at those charges are given the same changes. A still larger cell might move a level by up to as much again, either way. Any other charge takes the change of the nearest one that was repeated.", "As the Fermi level rises through the gap, the defect's charge goes from +3 to +1, then 0. (+3/+1) lies 0.04 eV above the valence-band top and 0.38 eV below the conduction-band bottom. It takes more than one electron at once, but there the charge +2 lies 0.01 eV higher, so near that a negative U isn't shown. (+1/0) lies 0.24 eV above the valence-band top and 0.17 eV below the conduction-band bottom. No negative state was found to be stable in the gap (though the crossing (0/−1) lies only 0.13 eV inside the conduction band).", "Counting from the valence-band top, the study from r²SCAN+rVV10's energies, in HSE06's gap of 0.6 eV, has (+3/+2) at 0.14 eV; (+2/+1) at 0.27 eV; (+1/0) at 0.36 eV; (0/−1) at 0.60 eV. That puts (+3/+2) 0.47 eV, (+2/+1) 0.35 eV, (+1/0) 0.25 eV and (0/−1) 0.01 eV below HSE06's conduction-band bottom.", "At a charge of +3, with one unpaired electron and 62% of the atoms' spin on one W, it has 6 Te at 2.60 to 2.88 Å. At a charge of +1, with one unpaired electron and 69% of the atoms' spin on one W, it has 7 Te at 2.65 to 3.04 Å. At a charge of 0, it has 7 Te at 2.64 to 3.00 Å.", "The defect's own relaxation in DD-RSH-CAM gained 0.02 eV at +4, 0.03 eV at +3, 0.03 eV at +2, 0.03 eV at +1, 0.05 eV at 0, 0.05 eV at −1 and 0.04 eV at −2.", "At a charge of 0 the defect can capture a hole from the valence-band top, which frees 0.24 eV. The atoms then move, by 5.1 amu^½ Å in mass-weighted distance, and give 0.12 eV to phonons, so the emission peaks at 0.13 eV. By the forces that set off that motion, the phonons' mean energy is 13 meV, and so the Huang–Rhys factor is 9.1. That makes the band 0.09 eV wide at half its height in the cold, and 0.18 eV at 300 K. The two states' parabolas cross 0.03 eV up, which is the classical barrier to capture without light. Any error in DD-RSH-CAM's gap passes into these energies. Stiff modes rule the phonons' mean energy, so the Huang–Rhys factor is a lower bound. This isn't the light of a transition within W's own d or f shells, which wasn't calculated. By these energies so much of what the capture frees goes to phonons that it would hardly give light, so its peak and width are only for information. This hybrid's light, as it's calculated here, wasn't checked against measurement.", "Where W has a partly filled d or f shell, its levels are less sure, since its starting structures and spins come from semilocal functionals, and a hybrid too can misplace such a shell. That near the valence-band top, and at so high a charge, (+3/+1) may not lie in the gap at all, given the error of the correction for the cell's size."]}, "run_times": ["HSE06 single point, with a search for lower states, in our DFT code, 2 runs (54 to 55 atoms): 833 to 1,745 s each on 8 vCPUs (Intel Xeon).", "HSE06 relaxation, with a search for lower states, in our DFT code, 13 runs (54 to 55 atoms): 304 to 3,717 s each on 8 vCPUs (AMD EPYC, Intel Xeon).", "HSE06 band edges of the host in our DFT code, 2 runs (3 atoms): 18 to 27 s each on 16 vCPUs (AMD EPYC, Intel Xeon).", "HSE06 relaxation of the host's own cell in our DFT code (3 atoms): 12 s on 8 vCPUs (AMD EPYC).", "DD-RSH-CAM single point, with a search for lower states, in our DFT code, 2 runs (54 to 55 atoms): 665 to 1,483 s each on 8 vCPUs (Intel Xeon).", "DD-RSH-CAM relaxation, with a search for lower states, in our DFT code, 13 runs (54 to 55 atoms): 296 to 3,704 s each on 8 vCPUs (AMD EPYC, Intel Xeon).", "DD-RSH-CAM band edges of the host in our DFT code, 2 runs (3 atoms): 32 to 43 s each on 16 vCPUs (AMD EPYC, Intel Xeon).", "DD-RSH-CAM relaxation of the host's own cell in our DFT code (3 atoms): 31 s on 8 vCPUs (Intel Xeon).", "HSE06 single point of a reference in our DFT code (1 atoms): 14 s on 8 vCPUs (AMD EPYC).", "r²SCAN+rVV10 single point, with a search for lower states, in our DFT code, 6 runs (54 to 55 atoms): 76 to 311 s each on 8 vCPUs (AMD EPYC, Intel Xeon).", "r²SCAN+rVV10 single point of a reference in our DFT code (1 atoms): 5 s on 8 vCPUs (Intel Xeon)."]}